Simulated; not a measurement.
{"formula": "Ni2Ga3", "space_group": "P-3m1", "property": "surface energy and work function", "of": {"face": "(1 0 -1 0)", "termination": "half a plane of Ga, with NiGa at 1.16 Å beneath it as cut"}, "method": {"name": "r²SCAN on a slab", "program": "dft", "known_error": "In our r²SCAN tests, work functions were 0.2 eV too low on average and up to 0.7 (37 faces of 16 crystals), and five elements' mean surface energies within 21% of measurement; compounds' are untested."}, "notes": ["The slab has no spin, so any moment that Ni would take up at the face is left out.", "The surface stress is rough: in our test on one face of a metal, it went from 0.8 to 1.9 N/m with the mesh and the thickness.", "The cut leaves half of one plane on each side, and a face that ends in a whole plane can have very different values.", "The cut breaks 25.6 Ni–Ga (2.42 to 2.55 Å), 20.5 Ga–Ga (2.69 to 2.90 Å) and 5.1 Ni–Ni (2.70 Å) bonds per nm², for the two new faces together.", "The slab is bare and stoichiometric. A learned potential (PET-OMat) chose its cut and starting positions, from which r²SCAN relaxed it. A reconstruction may have been missed, and no other thickness was tried."], "values": {"surface_energy_J_per_m2": 1.55, "work_function_eV": 4.63, "tensile_surface_stress_averaged_over_directions_N_per_m": 1.2, "outer_atoms_move_out_from_slab_middle_A": {"Ga": -0.07}}, "structure": {"cell": {"a": 4.023, "c": 4.846}, "sites": [["Ni", "2d", "1/3", "2/3", 0.142], ["Ga", "1a", 0, 0, 0], ["Ga", "2d", "1/3", "2/3", 0.6406]], "relaxed_in": "r²SCAN", "starting_structure": "a measured one from the Crystallography Open Database", "slab": {"atoms": 40, "thickness_A": 13.9, "surface_cell": {"a": 4.85, "b": 8.05, "gamma": 90.0}}}, "ground_state": {"method": "r²SCAN", "program": "dft", "energy_above_hull_meV_per_atom": 0, "magnetic_order": "none"}, "notes_on_the_results": {"notes": ["Another cut of this face gives 1.53 J/m², as the mean of its two sides."]}, "run_times": {"this_property": ["The learned potential PET-OMat, first guess at the structure, which DFT may not use (5 atoms): 8 s on 4 vCPUs (AMD EPYC).", "The learned potential PET-OMat, screening and relaxations of candidate slabs, 3 runs (at most 112 atoms): from 31 s (1 face) to 3.7 min (12 faces) on 16 vCPUs (AMD EPYC), summing to 5.2 min.", "r²SCAN relaxation in a fixed cell, 4 runs (cell with vacuum): from 9 s (15 atoms, 81 k-points, 5 steps) to 79 s (40 atoms, 40 k-points, 6 steps) on 16 vCPUs (AMD EPYC), summing to 2.7 min.", "r²SCAN single point, 4 runs: from 35 s (10 atoms, 1,596 k-points) to 59 s (40 atoms, 84 k-points, cell with vacuum) on 16 vCPUs (AMD EPYC), summing to 3.5 min.", "r²SCAN single point, 4 runs: from 17 s (5 atoms, 14×14×14 k-mesh) to 1.8 min (5 atoms, 4,508 k-points) on 4 vCPUs (AMD EPYC), summing to 3.5 min.", "Together these used 3.3 vCPU-hours.", "These runs were for 4 cuts of its faces together."]}}